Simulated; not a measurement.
{"formula": "La2RhPt7P", "space_group": "Amm2", "property": "optical response and colour of a metal", "method": {"name": "r²SCAN", "program": "dft", "known_error": "In our tests on 21 metals, its reflectance near 633 nm missed the measured one by 4 percentage points in the median, but by 19 to 28 in copper, TiN and AuAl₂, and in an earlier test by 38 in VN."}, "notes": ["The spectrum is that of independent particles, without local fields or spin–orbit coupling. The free electrons' damping isn't calculated, but taken as 0.1 eV. The transitions between bands are smeared by 0.1 eV, and their lifetimes, which would smooth peaks and dips, are left out.", "A reflectance is a flat surface's at normal incidence, and the colour is that of its mirror reflection in daylight. They and ε are means over polarisations. The film is free-standing and has that mean ε, and the sunlight is AM1.5G. The sphere is far smaller than the wavelength, and a value for a range is a mean over photon energy.", "r²SCAN misplaces the f levels of La, so the transitions from or to them are unreliable.", "The lowest plasmon is taken as the first energy at which ε₁ rises through zero with an ε₂ under 2, or under 5 if that zero is sharp. The strongest peak of energy loss can lie far higher. Over 8 eV ε₁ often grazes zero, so the plasmon can be many eV wide, and another zero could have counted. Its energy hasn't been tested against measurement."], "values": {"unscreened_plasma_energy_of_free_electrons_eV": 3.77, "least_unscreened_plasma_energy_over_polarisations_eV": 2.78, "polarisation_of_plasmon_and_onset": "along a", "lowest_plasmon_eV": 12.62, "interband_onset_eV": null, "reflectance_percent": {"450 nm": 53, "550 nm": 58, "633 nm": 61, "650 nm": 61}, "permittivity_at_633_nm": {"ε1": -4.1, "ε2": 26}, "interband_ε2": {"0.5 eV": 55, "0.75 eV": 41, "1 eV": 40, "1.25 eV": 40, "1.5 eV": 35, "2 eV": 25, "3 eV": 14, "5 eV": 7.1}, "plasmonic_quality_−ε1/ε2_at_633_nm": 0.16, "colour_CIELAB": {"L*": 81, "a*": 1, "b*": 5, "C*": 5}, "sunlight_absorbed_by_an_opaque_piece_percent": 39, "daylight_through_a_10_nm_film_percent": 21, "width_of_hyperbolic_range_eV": 0.0, "absorption_of_a_small_sphere_in_water_um2_per_um3": {"400 to 700 nm": 15, "700 to 1350 nm": 3.9}, "mean_interband_ε2_from_800_to_2500_nm": 41}, "structure": {"cell": {"a": 4.273, "b": 17.524, "c": 5.416}, "sites": [["La", "4d", 0, 0.1208, 0], ["Rh", "2b", 0.5, 0, 0.1283], ["Pt", "2a", 0, 0, 0.4979], ["Pt", "4d", 0, 0.2006, 0.4969], ["Pt", "4e", 0.5, 0.1091, 0.4979], ["Pt", "4e", 0.5, 0.2481, 0.2414], ["P", "2b", 0.5, 0, 0.725]], "relaxed_in": "r²SCAN", "starting_structure": "a calculated one, made by putting other elements into a structure from the Materials Project or the Crystallography Open Database and relaxing it with the learned potential PET-OMat"}, "ground_state": {"method": "r²SCAN", "program": "dft", "energy_above_hull_meV_per_atom": 19, "magnetic_order": "none"}, "notes_on_the_results": {"notes": ["The free electrons' plasma energy is 3.77 eV (4.7 along a, 2.8 along b and 3.6 along c). The plasmon is given for light polarised along a, where the crystal conducts best. That polarisation's ε₁ first rises through zero at 0.96 eV, but with an ε₂ of 44 that is too damped to count as a plasmon. The lowest zero that is sharp, or has little loss, is the plasmon at 12.62 eV.", "For light polarised along a, the ε₂ of the transitions between bands is already over 1 at 0.3 eV, the lowest energy that is looked at, so no onset is given. A clear window, in which it stays under 1 just above the plasmon, is looked for only where the plasmon lies under 5 eV.", "At 633 nm, depending on the polarisation, it reflects 64% along a, 59% along b and 60% along c, a contrast of 4 points by the unrounded values.", "The absorption of a small sphere of it in water has no strong, clear peak between 0.5 and 5 eV, but rises to 69 μm² per μm³ by 5 eV. The sphere's plasmon needs ε₁ near −3.5 and a small ε₂.", "From 6.31 eV to 7.50 eV, ε₁ is negative for one polarisation and positive for another, and that is the widest of several such stretches. But to count as hyperbolic it has to be larger in size than ε₂ in both, and no such range is 0.05 eV wide. Within that stretch it comes nearest at 6.56 eV, where ε is −0.07 + 4.9i along a, −1.2 + 5.6i along b and 0.57 + 5.7i along c."]}, "run_times": {"this_property": ["r²SCAN single point with independent-particle optics (11 atoms, 320 k-points, 160-point k-mesh for the optics, 211 bands, k·p interpolation between the k-points): 2.5 min on 4 vCPUs (AMD EPYC)."]}}